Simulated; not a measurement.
{"formula": "HfPd6Ge", "space_group": "Cmmm", "property": "electric field gradients and quadrupole couplings", "method": {"name": "r²SCAN", "program": "our DFT code", "known_error": "In our tests on 74 crystals, 83 quadrupole couplings of various elements lay typically 10% from the measured ones, and within 25% four times in five, though small ones can be far off."}, "notes": ["The gradients are for atoms at rest. Vzz is the tensor's principal value of largest size. A coupling is the size of eQVzz/h, for the isotope's tabulated quadrupole moment Q (Stone, IAEA, INDC(NDS)-0833, 2021). A site's number counts its element's sites in the structure's order.", "Spin–orbit coupling is left out, which can move the gradients at and beside Hf. In our tests it moved some heavy elements' by next to nothing, and Bi's in Bi₂Se₃ by over half."], "caution": "Some of these results are doubtful; see the notes after them.", "structure": {"cell": {"a": 7.614, "b": 8.111, "c": 3.981}, "sites": [["Hf", "2a", 0, 0, 0], ["Pd", "4e", 0.25, 0.25, 0], ["Pd", "4h", 0.2778, 0, 0.5], ["Pd", "4j", 0, 0.2259, 0.5], ["Ge", "2b", 0.5, 0, 0]], "relaxed_in": "r²SCAN", "starting_structure": "a calculated one from the Alexandria database"}, "values": {"sites": {"Hf": {"Vzz_1e21_V_per_m2": 9.34, "asymmetry": 0.95, "isotope": "177Hf", "quadrupole_coupling_size_MHz": 761, "highest_NQR_line_MHz": 147}, "Pd1": {"Vzz_1e21_V_per_m2": -10.6, "asymmetry": 0.24, "isotope": "105Pd", "quadrupole_coupling_size_MHz": 169, "highest_NQR_line_MHz": 50.0}, "Pd2": {"Vzz_1e21_V_per_m2": -8.92, "asymmetry": 0.35, "isotope": "105Pd", "quadrupole_coupling_size_MHz": 142, "highest_NQR_line_MHz": 41.8}, "Pd3": {"Vzz_1e21_V_per_m2": -10.4, "asymmetry": 0.22, "isotope": "105Pd", "quadrupole_coupling_size_MHz": 166, "highest_NQR_line_MHz": 49.2}, "Ge": {"Vzz_1e21_V_per_m2": 4.16, "asymmetry": 0.5, "Vzz_axis": "along b", "isotope": "73Ge", "quadrupole_coupling_size_MHz": 19.7, "highest_NQR_line_MHz": 3.22}}}, "ground_state": {"method": "r²SCAN", "program": "our DFT code", "energy_above_hull_meV_per_atom": 69, "magnetic_order": "none"}, "notes_on_the_results": {"notes": ["By Löwdin's projections, Ge's p orbital along the axis of Vzz holds 0.87 electrons, and the two across it 0.90 each on average. These counts move charge from anions to cations, so they compare only between sites with like neighbours, and to about 0.03 electron. In our tests an imbalance of under 0.2 electron followed the gradient poorly.", "The gradient at Pd1, Pd2 and Pd3 is what is left of large parts that cancel. In our repeats of gradients over 0.3 × 10²¹ V/m² that passed our other checks, our DFT code's and VASP's sizes differed by over a quarter at 3 of 36 sites of Pd and 12 of 55 of Pt.", "At Hf, Pd1, Pd2 and Pd3, a coarser mesh of k-points may change the gradient by up to a quarter, or by 0.04 × 10²¹ V/m² where it is small.", "Where the asymmetry is near 1, Vzz's sign and axis say little."]}, "run_times": {"this_property": ["Our DFT code, r²SCAN single point with electric field gradients, 2 runs (8 atoms): 20 s (1,584 k-points) and 33 s (3,146 k-points) on 16 vCPUs (AMD EPYC).", "Our DFT code, r²SCAN single point (8 atoms, 792 k-points): 46 s on 4 vCPUs (AMD EPYC).", "Together these used 17 vCPU-minutes."]}}